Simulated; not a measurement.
{"formula": "Mg3Ni4Ga", "space_group": "I4/mmm", "property": "optical response and colour of a metal", "method": {"name": "r²SCAN", "program": "dft", "known_error": "In our tests on 21 metals, its reflectance near 633 nm missed the measured one by 4 percentage points in the median, but by 19 to 28 in copper, TiN and AuAl₂, and in an earlier test by 38 in VN."}, "notes": ["The spectrum is that of independent particles, without local fields or spin–orbit coupling. The free electrons' damping isn't calculated, but taken as 0.1 eV. The transitions between bands are smeared by 0.1 eV, and their lifetimes, which would smooth peaks and dips, are left out.", "A reflectance is a flat surface's at normal incidence, and the colour is that of its mirror reflection in daylight. They and ε are means over polarisations. The film is free-standing and has that mean ε, and the sunlight is AM1.5G. The sphere is far smaller than the wavelength, and a value for a range is a mean over photon energy.", "These are the figures of the magnetic order that is given, and can change much with that order. The plasma energy and colour can be far off if the moments are false.", "The lowest plasmon is taken as the first energy at which ε₁ rises through zero with an ε₂ under 2, or under 5 if that zero is sharp. The strongest peak of energy loss can lie far higher. Over 8 eV ε₁ often grazes zero, so the plasmon can be many eV wide, and another zero could have counted. Its energy hasn't been tested against measurement."], "caution": "The crystal's structure or ground state is in some doubt; see the notes after the results.", "values": {"unscreened_plasma_energy_of_free_electrons_eV": 5.88, "least_unscreened_plasma_energy_over_polarisations_eV": 5.81, "polarisation_of_plasmon_and_onset": "none, as they are those of the mean ε", "lowest_plasmon_eV": 15.02, "interband_onset_eV": null, "reflectance_percent": {"450 nm": 42, "550 nm": 51, "633 nm": 59, "650 nm": 60}, "permittivity_at_633_nm": {"ε1": -6.4, "ε2": 12}, "interband_ε2": {"0.5 eV": 50, "0.75 eV": 28, "1 eV": 20, "1.25 eV": 17, "1.5 eV": 15, "2 eV": 11, "3 eV": 9.7, "5 eV": 6.1}, "plasmonic_quality_−ε1/ε2_at_633_nm": 0.53, "colour_CIELAB": {"L*": 77, "a*": 4, "b*": 10, "C*": 11}, "sunlight_absorbed_by_an_opaque_piece_percent": 37, "daylight_through_a_10_nm_film_percent": 39, "width_of_hyperbolic_range_eV": 0.0, "absorption_of_a_small_sphere_in_water_um2_per_um3": {"400 to 700 nm": 24, "700 to 1350 nm": 6.1}, "mean_interband_ε2_from_800_to_2500_nm": 23}, "structure": {"cell": {"a": 4.186, "c": 12.007}, "sites": [["Mg", "2a", 0, 0, 0], ["Mg", "4e", 0, 0, 0.2515], ["Ni", "8g", 0, 0.5, 0.1174], ["Ga", "2b", 0, 0, 0.5]], "relaxed_in": "r²SCAN", "starting_structure": "a calculated one from the Alexandria database"}, "ground_state": {"method": "r²SCAN", "program": "dft", "energy_above_hull_meV_per_atom": 80, "magnetic_order": "ferromagnetic", "kind_of_order_is_decided_in_this_method": false}, "notes_on_the_results": {"notes": ["The free electrons' plasma energy is 5.88 eV (5.9 across c and 5.8 along c). The mean ε₁ first rises through zero at 2.63 eV, but with an ε₂ of 9.7 that is too damped to count as a plasmon. The lowest zero that is sharp, or has little loss, is the plasmon at 15.02 eV.", "Up to 8 eV, the mean ε₂ of the transitions between bands has a local peak of 14 at 3.7 eV. It is already over 1 at 0.3 eV, the lowest energy that is looked at, so no onset is given. A clear window, in which it stays under 1 just above the plasmon, is looked for only where the plasmon lies under 5 eV.", "The absorption of a small sphere of it in water has no strong, clear peak between 0.5 and 5 eV, but rises to 86 μm² per μm³ by 5 eV. The sphere's plasmon needs ε₁ near −3.5 and a small ε₂.", "From 2.58 eV to 2.87 eV, ε₁ is negative for one polarisation and positive for another, and that is the widest of several such stretches. But to count as hyperbolic it has to be larger in size than ε₂ in both, and no such range is 0.05 eV wide. Within that stretch it comes nearest at 2.72 eV, where ε is 0.47 + 9.8i across c and −0.49 + 10i along c.", "The remaining notes are on the crystal's structure and ground state.", "The magnetic order is undecided, since the lowest states are too close to rank with confidence. DFT often gives a metal weak moments that the real one lacks, so this one's may not be real."]}, "run_times": {"this_property": ["r²SCAN single point with independent-particle optics (8 atoms, 800 k-points, 400-point k-mesh for the optics, 115 bands, k·p interpolation between the k-points, spin-polarised): 88 s on 4 vCPUs (AMD EPYC)."]}}